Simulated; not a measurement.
{"material": "amorphous SiO₂/largely crystalline HfO₂ with an oxide layer of 75% Sn and 25% Nb", "family": "dipole layers between amorphous silica and largely crystalline hafnia", "design": {"dopant": "Sn", "codopant": "Nb", "share": 25}, "added_cations_1e14_per_cm2": {"Nb": 1.81, "Sn": 5.44}, "method": "Learned potentials made this structure. NEP89 quenched the two films, and PET-MAD relaxed them, and then, with every mass set to 25 u, melted the middle of the stack at 5000 K, held it at 3200 K for 4.5 ps, cooled it to 1400 K in 9 ps and then to 100 K, and relaxed it. r²SCAN at 500 eV (PAW, Γ point, dipole correction) then relaxed it for up to 12 steps, towards 0.12 eV/Å. Atoms tagged 0 stayed where the potentials put them, and those tagged 2 moved as one body. The undoped stacks' and crystalline oxides' values were calculated beforehand in the DFT code, with the same PAW files. A threshold shift is the vacuum step of a blank, which is the same stack with a layer of HfO₂, less this stack's.", "check_against_measurements": "This method missed its check: for six elements, differences between mean shifts were 0.32 V off, where 0.25 was allowed and predicting no change gives 0.44. That supports a large change's direction, and not its size. The other quantities are unchecked. No measured shift was compared for Nb. No measured shift was compared for Sn.", "limits": "There is no silicon channel, gate metal or fixed charge, and the layer was put at the interface by hand. The potentials have no explicit long-range electrostatics. PET-MAD's energies favour large dipoles more than r²SCAN's do, so it probably exaggerates differences between layers. The slab's free faces can set its gap. The melt's height is fixed by an assumed volume for each oxide, which the added thickness mostly repeats.", "note": "This is one small glass. Its step scatters from glass to glass by 0.6 to 1.2 V, depending on the layer, so only the mean of many is a prediction. A state's shares are as the DFT code divides it among the atoms, and another division would give other shares.", "zero_of_the_shifts": "The blank only adds HfO₂ to HfO₂, which should shift nothing, yet its vacuum step lies 0.26 ± 0.05 V from that of the stack with no layer, for an unknown cause. So the zero of these shifts is unsure by about that much, and those from the blank were mostly more negative than the measured ones. This layer's mean shift is negative from the blank and positive from the stack with no layer, so the calculation doesn't show which way it moves a threshold.", "threshold_shift_of_all_cells_V": {"mean": -0.129, "standard_error": 0.076, "cells": 112, "mean_from_the_stack_with_no_layer": 0.129}, "left_out_of_the_mean_because": "the gap was under 0.2 eV", "r2SCAN": {"vacuum_step_hafnia_less_silica_eV": -3.68, "slab_gap_eV": 0.024, "highest_filled_state_shares": {"O": 0.91, "Si": 0.05, "Hf": 0.0, "Sn": 0.04, "Nb": 0.0}, "lowest_empty_state_shares": {"O": 0.83, "Si": 0.02, "Hf": 0.0, "Sn": 0.15, "Nb": 0.0}, "threshold_shift_V": 2.135, "largest_force_left_eV_per_angstrom": 0.09, "dopants": {"Nb": {"effective_coordination_number": 5.06, "oxygen_bond_angstrom": 1.96, "share_of_its_oxygens_on_Si": 0.09, "share_of_its_oxygens_on_Hf": 0.91}, "Sn": {"effective_coordination_number": 4.4, "oxygen_bond_angstrom": 2.09, "share_of_its_oxygens_on_Si": 0.45, "share_of_its_oxygens_on_Hf": 0.59}}, "Si_O_Si_bridges": 41, "oxygens_on_one_Si": 14, "O_O_bonds": 1}, "structure_from_the_learned_potentials": {"cell_angstrom": [10.5, 10.5, 30.0], "elements": "O Si Si Si O O O Si O O O O O O O Si O O Si Si O O Si O O Si O O Si O Si O Si O Si O O O Si O O O O O Si Si O O O Si O O O O Si O O Si O O O O O Si O Si O Si Si Si O O O O O Hf O Hf O O Hf Hf Hf Hf Hf O O O Hf O O O O Hf O Hf O O O O O O O O O O O O O Hf O Hf Hf O Hf Hf O O O O Hf Hf O O O Hf O O Hf O Hf Hf Hf O O O Hf O O O O Hf O O O O Sn O Sn O O Sn O O Sn O O Sn Nb O Sn O O Nb O O O O O", "tags": "1110101001101010110001001000111010000111111011110110101010000101001110101111211111112121212222212212122212221221222111112111222111222211221221211111111111111111111111111", "positions_angstrom": [[8.151, 8.397, 12.035], [5.062, 5.986, 15.555], [2.456, 5.54, 14.273], [6.634, 8.382, 7.726], [4.456, 0.405, 13.686], [3.826, 2.789, 9.041], [4.021, 6.11, 14.34], [9.465, 2.589, 8.493], [0.504, 2.255, 8.03], [7.606, 6.486, 13.687], [1.02, 8.599, 10.427], [0.215, 10.23, 7.987], [5.748, 8.333, 13.054], [9.564, 5.928, 6.306], [5.53, 9.395, 9.626], [0.152, 10.073, 6.352], [8.521, 2.261, 12.695], [7.66, 4.171, 11.299], [8.408, 1.641, 6.057], [4.251, 2.934, 7.501], [5.741, 6.997, 7.728], [2.272, 10.112, 12.23], [5.97, 5.375, 7.648], [7.142, 5.053, 6.585], [6.376, 6.4, 11.321], [5.689, 0.572, 6.319], [8.088, 7.968, 7.182], [10.138, 7.206, 8.617], [8.968, 3.229, 11.466], [2.221, 3.914, 10.667], [6.338, 4.884, 10.696], [8.391, 1.663, 7.692], [3.653, 3.181, 10.61], [6.766, 9.087, 9.168], [2.854, 0.858, 6.364], [1.548, 0.157, 5.692], [4.211, 0.313, 5.649], [1.228, 0.779, 10.205], [0.997, 7.204, 9.541], [1.404, 7.933, 17.319], [4.949, 4.084, 11.108], [10.165, 8.572, 13.819], [10.34, 3.964, 11.925], [4.683, 4.481, 7.202], [1.018, 1.245, 15.237], [1.014, 9.99, 11.174], [9.373, 4.773, 15.784], [9.238, 2.414, 10.092], [3.076, 2.492, 6.439], [8.504, 1.479, 14.093], [2.337, 6.932, 8.77], [6.43, 4.784, 9.084], [0.617, 6.066, 10.666], [9.149, 4.119, 8.097], [6.956, 7.38, 12.493], [2.651, 0.53, 7.975], [10.08, 10.254, 11.903], [9.586, 7.378, 7.083], [9.504, 0.503, 5.658], [8.792, 3.213, 5.658], [6.974, 1.133, 5.468], [3.553, 1.957, 11.75], [6.045, 9.573, 6.813], [3.078, 0.856, 12.862], [5.433, 1.809, 7.355], [8.686, 4.574, 6.603], [8.177, 10.408, 13.77], [9.131, 9.376, 12.876], [1.159, 4.821, 11.48], [1.196, 0.878, 8.608], [7.303, 2.165, 15.036], [10.424, 8.464, 6.186], [8.488, 2.45, 20.873], [1.528, 2.557, 20.869], [1.209, 5.096, 20.502], [8.21, 6.461, 19.172], [10.162, 1.276, 22.717], [3.07, 3.945, 20.44], [4.85, 7.997, 20.857], [3.338, 5.676, 19.466], [4.927, 1.204, 18.137], [10.001, 4.031, 20.446], [10.083, 9.161, 20.349], [6.618, 9.171, 20.408], [6.662, 5.055, 24.105], [3.622, 8.208, 18.573], [4.913, 9.007, 24.47], [7.381, 5.541, 17.464], [4.913, 7.639, 22.999], [2.09, 1.469, 14.044], [3.158, 3.805, 22.519], [6.662, 6.523, 22.711], [10.165, 3.804, 22.522], [10.161, 5.054, 24.108], [3.16, 1.275, 22.714], [8.656, 1.496, 18.921], [4.909, 3.758, 24.47], [1.414, 9.004, 24.471], [4.687, 10.236, 16.615], [10.161, 6.523, 22.715], [6.902, 1.179, 17.923], [1.414, 3.757, 24.482], [1.411, 0.946, 24.532], [8.412, 0.95, 24.531], [1.206, 10.243, 15.942], [8.408, 6.202, 24.529], [6.669, 3.802, 22.522], [4.913, 0.948, 24.524], [6.646, 7.919, 18.802], [4.912, 2.389, 22.998], [6.669, 9.052, 22.516], [6.959, 3.396, 17.005], [1.411, 7.638, 22.997], [1.411, 6.2, 24.529], [8.412, 7.641, 22.997], [1.261, 6.469, 18.922], [4.835, 2.955, 20.912], [10.384, 0.196, 18.827], [7.964, 3.475, 18.83], [1.566, 7.948, 20.557], [10.162, 10.301, 24.102], [3.255, 9.243, 20.356], [8.27, 10.328, 20.09], [9.167, 7.651, 16.285], [3.164, 6.524, 22.715], [6.664, 10.304, 24.101], [10.164, 9.053, 22.515], [4.315, 5.663, 17.009], [6.654, 3.794, 20.363], [8.325, 7.936, 20.88], [1.411, 2.391, 23.006], [8.414, 2.393, 23.004], [3.161, 10.3, 24.101], [8.417, 3.758, 24.481], [9.984, 7.611, 19.117], [8.449, 5.204, 20.73], [3.161, 5.053, 24.106], [6.666, 1.275, 22.711], [6.186, 5.64, 19.891], [4.914, 6.2, 24.532], [8.415, 9.007, 24.472], [7.94, 6.336, 15.605], [3.161, 9.052, 22.514], [1.502, 10.487, 20.709], [5.065, 10.478, 19.867], [2.825, 0.142, 18.532], [2.872, 9.297, 16.948], [3.183, 8.489, 15.179], [4.94, 6.7, 18.79], [9.95, 5.225, 18.542], [2.011, 5.309, 12.769], [5.379, 2.737, 14.12], [5.922, 7.371, 15.729], [1.334, 6.396, 15.03], [0.446, 8.085, 15.516], [2.704, 4.094, 14.987], [0.022, 2.681, 18.932], [4.937, 9.14, 14.606], [1.426, 1.288, 19.349], [1.581, 4.794, 17.555], [3.147, 3.746, 16.873], [1.242, 2.394, 16.452], [2.992, 2.645, 18.725], [10.308, 3.845, 17.041], [10.007, 1.478, 14.731], [6.15, 4.736, 15.412], [4.724, 2.529, 16.342], [5.561, 3.258, 18.52], [8.998, 2.458, 16.992]]}, "structure_after_r2SCAN": {"cell_angstrom": [10.5, 10.5, 30.0], "elements": "O Si Si Si O O O Si O O O O O O O Si O O Si Si O O Si O O Si O O Si O Si O Si O Si O O O Si O O O O O Si Si O O O Si O O O O Si O O Si O O O O O Si O Si O Si Si Si O O O O O Hf O Hf O O Hf Hf Hf Hf Hf O O O Hf O O O O Hf O Hf O O O O O O O O O O O O O Hf O Hf Hf O Hf Hf O O O O Hf Hf O O O Hf O O Hf O Hf Hf Hf O O O Hf O O O O Hf O O O O Sn O Sn O O Sn O O Sn O O Sn Nb O Sn O O Nb O O O O O", "tags": "1110101001101010110001001000111010000111111011110110101010000101001110101111211111112121212222212212122212221221222111112111222111222211221221211111111111111111111111111", "positions_angstrom": [[8.237, 8.266, 11.903], [5.198, 5.778, 15.45], [2.521, 5.467, 14.21], [6.634, 8.382, 7.726], [4.542, 0.503, 13.553], [3.826, 2.789, 9.041], [4.136, 5.835, 14.257], [9.465, 2.589, 8.493], [0.504, 2.255, 8.03], [7.71, 6.392, 13.572], [1.233, 8.578, 10.255], [0.215, 10.23, 7.987], [5.772, 8.166, 12.929], [9.564, 5.928, 6.306], [5.584, 9.198, 9.79], [0.152, 10.073, 6.352], [8.654, 2.174, 12.685], [7.57, 4.0, 11.32], [8.408, 1.641, 6.057], [4.251, 2.934, 7.501], [5.741, 6.997, 7.728], [2.417, 10.028, 12.123], [5.97, 5.375, 7.648], [7.142, 5.053, 6.585], [6.444, 6.319, 11.23], [5.689, 0.572, 6.319], [8.088, 7.968, 7.182], [10.138, 7.206, 8.617], [8.962, 3.185, 11.458], [2.157, 3.909, 10.612], [6.316, 4.809, 10.68], [8.391, 1.663, 7.692], [3.604, 3.203, 10.582], [6.766, 9.087, 9.168], [2.854, 0.858, 6.364], [1.548, 0.157, 5.692], [4.211, 0.313, 5.649], [1.247, 0.767, 10.2], [1.04, 7.155, 9.456], [1.474, 7.795, 17.305], [4.891, 4.097, 11.091], [10.128, 8.361, 13.81], [10.282, 4.021, 11.885], [4.683, 4.481, 7.202], [1.066, 1.032, 15.154], [1.153, 9.91, 11.092], [9.603, 4.617, 15.61], [9.253, 2.388, 10.085], [3.076, 2.492, 6.439], [8.561, 1.305, 14.023], [2.316, 6.764, 8.621], [6.43, 4.784, 9.084], [0.642, 6.113, 10.654], [9.149, 4.119, 8.097], [7.01, 7.294, 12.39], [2.651, 0.53, 7.975], [10.237, 10.057, 11.874], [9.586, 7.378, 7.083], [9.504, 0.503, 5.658], [8.792, 3.213, 5.658], [6.974, 1.133, 5.468], [3.497, 1.978, 11.694], [6.045, 9.573, 6.813], [3.134, 0.811, 12.771], [5.433, 1.809, 7.355], [8.686, 4.574, 6.603], [8.264, 10.262, 13.616], [9.216, 9.201, 12.777], [1.13, 4.834, 11.444], [1.196, 0.878, 8.608], [7.33, 1.923, 14.943], [10.424, 8.464, 6.186], [8.484, 2.235, 20.817], [1.489, 2.345, 20.804], [1.202, 4.866, 20.403], [8.223, 6.257, 19.018], [10.125, 1.07, 22.628], [3.036, 3.732, 20.312], [4.83, 7.787, 20.805], [3.37, 5.479, 19.393], [4.852, 1.153, 18.329], [9.981, 3.81, 20.314], [10.011, 8.964, 20.261], [6.569, 8.941, 20.301], [6.625, 4.848, 24.016], [3.734, 8.018, 18.482], [4.877, 8.8, 24.381], [7.502, 5.252, 17.374], [4.877, 7.432, 22.91], [2.094, 1.324, 13.96], [3.121, 3.598, 22.43], [6.625, 6.316, 22.622], [10.129, 3.598, 22.433], [10.125, 4.847, 24.019], [3.123, 1.069, 22.625], [8.595, 1.301, 18.847], [4.872, 3.551, 24.381], [1.378, 8.797, 24.382], [4.448, 10.483, 16.863], [10.124, 6.317, 22.626], [6.834, 1.077, 17.931], [1.377, 3.55, 24.393], [1.374, 0.74, 24.443], [8.375, 0.744, 24.442], [1.276, 10.014, 15.82], [8.372, 5.995, 24.44], [6.632, 3.596, 22.433], [4.876, 0.742, 24.435], [6.657, 7.728, 18.675], [4.876, 2.182, 22.909], [6.633, 8.846, 22.427], [6.887, 3.214, 16.917], [1.374, 7.432, 22.908], [1.374, 5.994, 24.44], [8.376, 7.434, 22.908], [1.26, 6.258, 18.812], [4.811, 2.718, 20.827], [10.314, -0.044, 18.75], [7.938, 3.251, 18.81], [1.566, 7.7, 20.486], [10.125, 10.094, 24.013], [3.204, 8.986, 20.271], [8.216, 10.123, 20.028], [9.208, 7.408, 16.307], [3.127, 6.318, 22.626], [6.628, 10.097, 24.012], [10.127, 8.846, 22.426], [4.386, 5.439, 16.885], [6.635, 3.657, 20.271], [8.292, 7.734, 20.805], [1.374, 2.185, 22.917], [8.377, 2.186, 22.915], [3.124, 10.093, 24.012], [8.38, 3.552, 24.392], [9.987, 7.396, 19.052], [8.456, 5.017, 20.612], [3.124, 4.846, 24.017], [6.629, 1.068, 22.622], [6.216, 5.52, 19.801], [4.877, 5.994, 24.443], [8.379, 8.8, 24.383], [8.016, 6.115, 15.459], [3.124, 8.845, 22.425], [1.344, 10.258, 20.746], [5.017, 10.283, 19.915], [2.661, -0.206, 18.631], [3.017, 9.108, 16.828], [3.678, 8.428, 15.149], [4.964, 6.464, 18.601], [9.98, 4.995, 18.431], [1.999, 5.29, 12.727], [5.49, 2.516, 13.891], [6.151, 7.033, 15.773], [1.556, 6.46, 15.01], [0.434, 7.976, 15.521], [2.528, 3.998, 14.923], [0.003, 2.435, 18.836], [5.473, 9.263, 14.578], [1.354, 1.008, 19.326], [1.648, 4.569, 17.522], [3.173, 3.556, 16.709], [1.311, 2.159, 16.387], [2.975, 2.38, 18.673], [10.369, 3.627, 16.892], [10.028, 1.271, 14.748], [6.301, 4.533, 15.3], [4.825, 2.511, 16.276], [5.53, 3.24, 18.508], [8.952, 2.387, 16.912]]}, "run_times": ["melt and quench of 2 cells with the learned potential PET-MAD, 64 runs (169 atoms): 3,264 to 5,570 s each on 4 vCPUs (AMD EPYC, Intel Xeon).", "r²SCAN relaxation, 126 runs (169 atoms): 157 to 1,310 s each on 16 vCPUs (AMD EPYC, Intel Xeon).", "HSE06 single point, 3 runs (169 atoms): 434 to 859 s each on 16 vCPUs (AMD EPYC, Intel Xeon)."]}